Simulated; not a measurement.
{"formula": "Ba2GeAs2", "space_group": "P2_1/c", "property": "Bader charges", "method": {"name": "r²SCAN+rVV10, with Bader's analysis of the density", "program": "our DFT code", "known_error": "In our tests on over 100 crystals, our DFT code's and VASP's mean charges of an element differed by 0.01 e in the median, and by about 0.3 e at most, in perchlorates, where our DFT code's match a calculation with all the electrons."}, "notes": ["Sites are numbered by element in the order of the structure's list, and are given only where an element's atoms differ by 0.05 e or more.", "A Bader charge is not an oxidation state: in a salt it's usually smaller, and in an alloy it also counts how the atoms share the space.", "Our own script averages the atoms' charges, and gives any maximum of the density on a bond between two like atoms of a non-metal or metalloid to those atoms."], "caution": "The crystal's structure or ground state is in some doubt; see the notes after the results.", "values": {"mean_charges_e": {"Ba": 1.31, "Ge": -0.08, "As": -1.27}, "charges_of_unlike_sites_e": {"Ba1": 1.35, "Ba2": 1.27}, "mean_basin_volumes_Å3": {"Ba": 28.4, "Ge": 23.3, "As": 37.9}}, "structure": {"cell": {"a": 8.743, "b": 9.69, "c": 7.662, "beta": 106.04}, "sites": [["Ba", "4e", 0.0034, 0.1418, 0.2577], ["Ba", "4e", 0.4824, 0.6625, 0.1022], ["Ge", "4e", 0.3604, 0.0318, 0.9756], ["As", "4e", 0.2363, 0.6003, 0.6637], ["As", "4e", 0.2436, 0.099, 0.6671]], "relaxed_in": "r²SCAN+rVV10", "starting_structure": "a calculated one from the Materials Project"}, "ground_state": {"method": "r²SCAN+rVV10", "program": "our DFT code", "energy_above_hull_meV_per_atom": 0, "magnetic_order": "none"}, "notes_on_the_results": {"notes": ["The remaining notes are on the crystal's structure and ground state.", "At its size, the gap in r²SCAN+rVV10 is typically 20 to 40% too narrow, by our tests, and can be under half the real one."]}, "run_times": {"this_property": ["Our DFT code, r²SCAN+rVV10 single point with Bader charges (20 atoms, 72 k-points): 24 s on 16 vCPUs (AMD EPYC)."]}}